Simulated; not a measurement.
{"conductor": "Ir (fcc)", "boundary": "Σ7 (321)[-111] symmetric tilt boundary", "disorientation_deg": 38.2, "guest": "W", "series": ["The resistance that guests add to the Σ7 (321)[-111] symmetric tilt boundary of Ir (fcc)", "The resistance that W adds to conductors' grain boundaries"], "method": "Landauer transmission at zero bias between two semi-infinite perfect crystals, from plane-wave PAW DFT in our DFT code, in r²SCAN, PBEsol, LAK (the meta-GGA of Lebeda, Aschebrock and Kümmel) and PBEsol+SOC (with spin–orbit coupling), all on one structure. The junction's potential comes from a slab of 94 atoms, with about 15 Å or more of each crystal, k-points that span 38 Å or more, a Gaussian smearing of 0.1 eV and no search for lower electronic states. Each crystal's potential comes from a bulk run of its own. The plane waves fade out smoothly around 570 eV in r²SCAN, 330 eV in PBEsol, 570 eV in LAK and 330 eV in PBEsol+SOC. The conductance per area, G, is averaged over the electrons' energies at 300 K, with the atoms at rest, and is summed over 548 inequivalent k-points in r²SCAN, which the program refined. With G₁ and G₂ the perfect crystals' ballistic conductances, the specific resistance is 1/G − (1/G₁ + 1/G₂)/2, a formula that takes the arriving electrons' directions to be randomised. 1 fΩ m² is 10⁻¹⁵ Ω m². Those sizes and methods are of the cell with 3.62 guests per nm². The clean boundary has the same cutoffs, in its own repeat.", "structure_found_by": "The clean boundary is flat, ordered and at 0 K. 1,725 trials on interatomic potentials, ranked by the learned potential PET-MAD, proposed its forms. r²SCAN relaxed the best in a periodic bicrystal, whose boundaries are about 13 Å apart, and this is the lowest that ended soundly, or the simplest that ties with it. It was then set between two perfect crystals at r²SCAN's lattice, which were held at the offset of that bicrystal's grains, and r²SCAN relaxed the 19 Å between them again, in a slab with about 7 Å or more of each. At 1.21 guests per nm², a learned potential proposed the guest's sites, r²SCAN relaxed 6 of them, and the lowest sound one was taken. Each denser cell starts from that site in a smaller repeat, with no new search, so it needn't be the lowest form at its coverage, and whether it would form wasn't calculated. Every cell was relaxed as a bicrystal with guests at one of its two boundaries, whose grains could part and slide, and then between perfect crystals as the clean one was. The guests are an ordered array, and not a random one. The dilute guest had no moment over 0.1 μB, so no cell has spin.", "tests": "On 15 ordered grain boundaries in 11 conductors, 25 Å of each crystal in the slab changed the resistance by at most 0.5%. Relaxing a region about 10 Å thicker around each of those boundaries changed its resistance by at most 2%. As a second code, SIESTA with TBtrans repeated 200 of our smaller ordered boundaries in PBEsol, on the same structures and by the same formula. Of those, 95 had a guest, and 183 were drawn at random. It gave no result on 2 more. Our DFT code's whole resistance differed from SIESTA's by a median 1.3%, and by at most 20%. In seven null tests, in which the guest was the host's own atom in a shaken supercell, the resistance came within 1.5% of the clean boundary's, and our margin for a real change is twice that. Without the refined run, what the guests add in the main method moved by a median 0.2% of the clean boundary's resistance, and by at most 3%, in 51 cells of 19 cases. A null test at copper's coherent twin was then 3.6% off, so without that run the margin is 7% at a boundary that reflects under a tenth.", "lab_check": "We found no usable measurement of what a known amount of an impurity adds to a boundary's resistance. On elemental metals' clean boundaries this method missed its lab check, as in earlier studies, since real polycrystals resisted up to several times as much.", "the_dilute_site": {"about": "In r²SCAN, PBEsol and RPBE, on r²SCAN's structures, scaled to each method's lattice, at a fixed length and at 0 K. A negative energy favours the boundary over the guest's lowest site in the bulk. In 20 tests, twice the area moved such an energy by about 0.04 eV on average (3 to 6% of the mean size), and by 0.2 eV at most. The lab check above isn't of these energies.", "sort": "in place of Ir", "distance_from_the_boundary's_plane_A": 2.93, "segregation_energy_eV": {"r²SCAN": -0.01, "PBEsol": 0.0, "RPBE": -0.01}}, "by_coverage": [{"guests_per_nm2": 1.21, "guests'_spacing_along_their_rows_and_between_those_A": [8.6, 9.6], "doubts": ["Some of these results are doubtful; see the notes after them."], "results": {"r²SCAN": {"specific_resistance_fOhm_m2": 0.826, "conductance_per_fOhm_m2": 0.7545, "perfect_crystal's_ballistic_conductance_per_fOhm_m2": 2.0, "percent_of_channels_reflected": 62.3, "program's_estimate_of_the_k_sum's_error_in_the_conductance_percent": 0.9}, "PBEsol": {"specific_resistance_fOhm_m2": 0.792, "conductance_per_fOhm_m2": 0.7768, "perfect_crystal's_ballistic_conductance_per_fOhm_m2": 2.02, "percent_of_channels_reflected": 61.5, "program's_estimate_of_the_k_sum's_error_in_the_conductance_percent": 1.0}, "LAK": {"specific_resistance_fOhm_m2": 0.892, "conductance_per_fOhm_m2": 0.7145, "perfect_crystal's_ballistic_conductance_per_fOhm_m2": 1.97, "percent_of_channels_reflected": 63.8, "program's_estimate_of_the_k_sum's_error_in_the_conductance_percent": 0.9}, "PBEsol+SOC": {"specific_resistance_fOhm_m2": 0.812, "conductance_per_fOhm_m2": 0.749, "perfect_crystal's_ballistic_conductance_per_fOhm_m2": 1.91, "percent_of_channels_reflected": 60.8, "program's_estimate_of_the_k_sum's_error_in_the_conductance_percent": 1.0}}, "clean_boundary's_specific_resistance_fOhm_m2": {"r²SCAN": 0.755, "PBEsol": 0.724, "LAK": 0.816, "PBEsol+SOC": 0.743}, "added_resistance_fOhm_m2": {"r²SCAN": 0.071, "PBEsol": 0.069, "LAK": 0.076, "PBEsol+SOC": 0.069}, "added_as_percent_of_the_clean": {"r²SCAN": 9, "PBEsol": 9, "LAK": 9, "PBEsol+SOC": 9}, "agreement": "All 4 methods with a value have it raise the resistance, by 9%.", "in_r²SCAN": {"guest's_neighbours_within_1.25_times_its_shortest_bonds_A": {"Ir": [2.61, 2.61, 2.69, 2.69, 2.69, 2.7, 2.71, 2.72, 2.72, 2.74, 2.74, 2.75]}, "widening_over_the_clean_boundary_A": 0.01, "grains'_slide_from_the_start_A": 0.01, "largest_change_in_a_distance_under_3.5_A_from_the_start_A": 0.01, "guest's_Bader_charge_e": 1.37}, "notes_on_the_results": {"doubts": ["In r²SCAN and PBEsol and LAK and PBEsol+SOC this cell or the clean one lacks the second, refined self-consistent run, so their difference is less sure.", "In the transmission's longer slab r²SCAN leaves a force of 0.10 eV/Å on a relaxed atom."]}}, {"guests_per_nm2": 3.62, "guests'_spacing_along_their_rows_and_between_those_A": [4.7, 5.9], "doubts": ["Some of these results are doubtful; see the notes after them."], "results": {"r²SCAN": {"specific_resistance_fOhm_m2": 0.956, "conductance_per_fOhm_m2": 0.687, "perfect_crystal's_ballistic_conductance_per_fOhm_m2": 2.0, "percent_of_channels_reflected": 65.7, "program's_estimate_of_the_k_sum's_error_in_the_conductance_percent": 0.8}, "PBEsol": {"specific_resistance_fOhm_m2": 0.92, "conductance_per_fOhm_m2": 0.7061, "perfect_crystal's_ballistic_conductance_per_fOhm_m2": 2.02, "percent_of_channels_reflected": 65.0, "program's_estimate_of_the_k_sum's_error_in_the_conductance_percent": 0.9}, "LAK": {"specific_resistance_fOhm_m2": 1.03, "conductance_per_fOhm_m2": 0.6525, "perfect_crystal's_ballistic_conductance_per_fOhm_m2": 1.97, "percent_of_channels_reflected": 67.0, "program's_estimate_of_the_k_sum's_error_in_the_conductance_percent": 0.9}, "PBEsol+SOC": {"specific_resistance_fOhm_m2": 0.959, "conductance_per_fOhm_m2": 0.6745, "perfect_crystal's_ballistic_conductance_per_fOhm_m2": 1.91, "percent_of_channels_reflected": 64.7, "program's_estimate_of_the_k_sum's_error_in_the_conductance_percent": 0.9}}, "clean_boundary's_specific_resistance_fOhm_m2": {"r²SCAN": 0.755, "PBEsol": 0.724, "LAK": 0.816, "PBEsol+SOC": 0.743}, "added_resistance_fOhm_m2": {"r²SCAN": 0.201, "PBEsol": 0.197, "LAK": 0.21, "PBEsol+SOC": 0.216}, "added_as_percent_of_the_clean": {"r²SCAN": 27, "PBEsol": 27, "LAK": 26, "PBEsol+SOC": 29}, "agreement": "All 4 methods with a value have it raise the resistance, by 26% to 29%.", "in_r²SCAN": {"guest's_neighbours_within_1.25_times_its_shortest_bonds_A": {"Ir": [2.61, 2.62, 2.7, 2.7, 2.71, 2.71, 2.71, 2.72, 2.72, 2.74, 2.75, 2.75]}, "widening_over_the_clean_boundary_A": 0.02, "grains'_slide_from_the_start_A": 0.07, "largest_change_in_a_distance_under_3.5_A_from_the_start_A": 0.06, "guest's_Bader_charge_e": 1.34}, "notes_on_the_results": {"doubts": ["In r²SCAN and PBEsol and LAK and PBEsol+SOC this cell or the clean one lacks the second, refined self-consistent run, so their difference is less sure."]}}], "the_boundary": {"about": "In r²SCAN, for the clean boundary in the periodic bicrystal. A bond joins atoms within 3.28 Å. An atom is disturbed if its neighbours lie, as a root mean square, over a tenth of the shortest bond from their places in either grain.", "lattice_constants_A": [3.845, 3.845, 3.845], "energy_J_m2": 1.521, "excess_volume_A3_per_A2": 0.28, "repeat's_area_A2": 27.7, "the_boundary's_plane_is": "a glide plane", "disturbed_atoms_per_nm2": 36.2, "net_bonds_missing_per_nm2": 28.9, "shortest_distances_A": {"bicrystal": {"Ir–Ir": 2.52}, "bulk": {"Ir–Ir": 2.72}}}, "structure_at_3.62_guests_per_nm2": {"guest's_place_among_the_atoms_between_counted_from_0": 12, "repeat_in_the_plane_A": [[4.4398, 4.1531, 0.0], [-2.2199, 4.1531, 0.0]], "lower_crystal": {"fills_the_heights_below_A": 3.23, "vectors_A": [[-2.2199, 4.1531, 0.0], [-4.4398, -4.1531, 0.0], [0.0, -2.6698, 0.5138]], "atoms_A": [["Ir", -0.55, 5.49, 6.056]]}, "atoms_between_A": [["Ir", 1.679, 2.237, 3.487], ["Ir", -0.558, 3.711, 4.008], ["Ir", -0.547, 1.049, 4.496], ["Ir", 1.674, 6.675, 5.041], ["Ir", 1.665, 3.994, 5.54], ["Ir", -0.549, 5.493, 6.053], ["Ir", -0.559, 2.826, 6.572], ["Ir", 3.895, 4.308, 7.1], ["Ir", 1.682, 5.807, 7.597], ["Ir", 1.677, 3.116, 8.124], ["Ir", -0.548, 4.604, 8.632], ["Ir", -0.543, 1.932, 9.162], ["W", 1.69, 7.586, 9.698], ["Ir", 1.662, 4.913, 10.115], ["Ir", 1.686, 2.229, 10.678], ["Ir", -0.529, 3.782, 11.192], ["Ir", 3.679, 4.948, 11.81], ["Ir", 1.716, 6.616, 12.132], ["Ir", 0.562, 2.478, 13.155], ["Ir", 0.359, 4.985, 13.512], ["Ir", 2.737, 3.741, 14.048], ["Ir", 2.763, 6.347, 14.615], ["Ir", 0.49, 0.707, 15.117], ["Ir", 0.512, 3.393, 15.603], ["Ir", 0.516, 6.057, 16.116], ["Ir", 2.714, 4.56, 16.632], ["Ir", 2.725, 7.24, 17.156], ["Ir", 0.5, 1.604, 17.67], ["Ir", 0.498, 4.276, 18.186], ["Ir", 2.727, 2.793, 18.682], ["Ir", 2.717, 5.46, 19.211], ["Ir", -1.722, 3.975, 19.72], ["Ir", 0.502, 2.491, 20.222], ["Ir", 0.501, 5.166, 20.754], ["Ir", 2.715, 3.68, 21.254], ["Ir", 2.724, 6.356, 21.777]], "upper_crystal": {"fills_the_heights_above_A": 22.031, "vectors_A": [[2.2199, -4.1531, 0.0], [4.4398, 4.1531, 0.0], [0.0, 2.6698, 0.5138]], "atoms_A": [["Ir", 2.723, 5.459, 19.205]]}}, "notes_on_the_results": {"doubts": ["In r²SCAN the guest hardly binds to this boundary, if at all, so it wouldn't gather there. Its site lies 2.9 Å from the plane, inside a grain."]}, "run_times": ["r²SCAN relaxation between two leads, in our DFT code (64 atoms): 19 s on one H200.", "r²SCAN relaxation of a bicrystal and its third vector, in our DFT code, 2 runs (144 atoms): 160 to 470 s each on 32 vCPUs (AMD EPYC 9755).", "r²SCAN relaxation between two leads, in our DFT code, 2 runs (64 to 192 atoms): 247 to 1,362 s each on 32 vCPUs (AMD EPYC 9755).", "r²SCAN transmission in our DFT code, in which at least one calculation stopped for want of memory: 1,222 s on 32 vCPUs (AMD EPYC 9755).", "r²SCAN transmission in our DFT code, 2 runs (94 to 282 atoms): 105 to 533 s each on one H100.", "PBEsol transmission in our DFT code, 2 runs (94 to 282 atoms): 72 to 376 s each on one H100.", "LAK transmission in our DFT code, 2 runs (94 to 282 atoms): 87 to 535 s each on one H100.", "PBEsol+SOC transmission in our DFT code, 3 runs (94 to 282 atoms): 226 to 3,036 s each on one H100.", "r²SCAN transmission in our DFT code (94 atoms): 1,528 s on 32 vCPUs (AMD EPYC 9755).", "PBEsol transmission in our DFT code (94 atoms): 1,118 s on 32 vCPUs (AMD EPYC 9755).", "LAK transmission in our DFT code (94 atoms): 661 s on 32 vCPUs (AMD EPYC).", "r²SCAN relaxation of a bicrystal and its third vector, in our DFT code, 2 runs (48 atoms): 71 to 236 s each on 16 vCPUs (AMD EPYC 9755, Intel Xeon 6975P-C)."]}